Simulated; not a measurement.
{"property": "hyperfine couplings of a paramagnetic defect, as ESR and ENDOR would see them", "host": "α-Al₂O₃", "formula": "Al2O3", "defect": "Be on a site of Al", "symbol": "Be_Al", "charge": 1, "spin_S": "1", "method": "Every coupling is calculated by DFT, and not measured, in the plane-wave PAW program VASP 6.6.1 (a patched build), with the tensors as in Szász, Hornos, Marsman and Gali (Phys. Rev. B 88, 075202). Each is under its method's name: the screened hybrid HSE06; DD-PBE0, an unscreened hybrid with a share of 1/ε∞ = 0.322 of exact exchange (with ε∞ from r²SCAN in our DFT code); the meta-GGA r²SCAN; or the GGA PBEsol. With less exact exchange a trapped carrier tends to spread further. The cell has 190 sites, on r²SCAN's lattice from our DFT code, with the Γ point alone, a cutoff of 400 eV and the PAW files Al_GW, Be_sv and O. The starting structure and the spin came from an earlier search over sites, shapes and spins, in r²SCAN and HSE06 in our DFT code. HSE06 relaxed it at that spin, aiming at forces under 0.05 eV/Å. Each method was then made self-consistent at that one structure and spin, from HSE06's orbitals. The contact term includes VASP's perturbative term for the core's polarisation at O, which VASP finds with a GGA's potential in every method. It leaves out the frozen core's polarisation at Al. No zero-field splitting is given, since this method can't give one for spins on heavier atoms or on separate anions. The calculation is scalar-relativistic, with no spin–orbit coupling, and so has no g shift and no orbital term. It has no vibrations either. Nuclear spins, moments and abundances are from EasySpin's table, after Stone (IAEA INDC(NDS)-0658 and 0650).", "lab_check": "For nuclei other than transition-metal guests' own, the method passed its check against 73 measured couplings of 45 centres: HSE06's median error in a coupling's size was 7%, with 65 within 30%. DD-PBE0's was 7%, r²SCAN's 10% and PBEsol's 19%. HSE06's median error in 16 measured quadrupole couplings' sizes was 8%, and 58 of 71 centres had the point group of their source's model. Signs weren't checked, and many of the measured values were read from abstracts or from others' tables. Another 8 measured centres have no finished calculation.", "known_error": "In tests in HSE06 on a few centres, the largest coupling of the atom with the most spin changed by up to 7% in a cell twice as large (5 centres, in SiC, AlN, Si₃N₄ and HfO₂), by up to 3% with a higher cutoff and finer grids (9 centres), and by under 1% when relaxed further (10). In the first two of those tests, weaker couplings changed by up to 11% and 6%. All of those were at the Γ point. For five more centres in smaller cells of InGaZnO₄, In₂O₃ and ZnO, three of them at a mean-value point, the higher cutoff and finer grids changed none by over 4%. In narrower gaps the spin reaches further, and the errors are larger: for Se⁺ in Si, in PBEsol, 512 sites on a mesh changed the nearest Si's coupling by about 20%, and a weaker one by over a factor of two. Each PAW file was tested on a few small radicals or free ions, against all-electron X2C in PySCF in the same functional, with the coupling's operator by our own code. Each isotope below has VASP's error in a for the worst test with s-like spin, and for the worst with pure p or d spin, whose a comes from polarisation alone, where there was such a test. Those errors are percentages of the all-electron HSE06 value, and a positive one lies on the side away from zero. With p or d spin, much of r²SCAN's and PBEsol's difference from HSE06 in a is this error in the core's treatment, so b and the atoms' spins compare the functionals more fairly. The field gradients weren't tested in that way. Quadrupole couplings of B, Zn, Ga, Ge and In may be somewhat off. Searching 61 defects again, with three times the random moves, found a lower state at 7 of their 183 stable charges (4%).", "definitions": "Couplings are for H = S·A·I, with the state's whole spin S, and include the sign of the isotope's magnetic moment. The isotropic part a is the contact term. The axial part b is half of the dipolar principal value of largest size, so an axial tensor has a + 2b along its axis and a − b across it. At g = 2, 28.0 MHz splits a line by 1 mT. Vzz is the electric field gradient's principal value of largest size, and η is |Vxx − Vyy|/|Vzz|. In the methods other than HSE06, b and Vzz are from the principal values whose axes lie nearest to HSE06's. An atom's spin is the net spin, in electrons, of all the space that is nearer to it than to any other atom, so a vacancy's is shared among its neighbours. The parts by angular momentum are those within its PAW sphere, which misses much of a diffuse orbital and can take in some of a neighbour's. Places are in Å from the defect's middle. They and the axes are in the Cartesian frame of the primitive cell below. A small v is a vacancy.", "notes": ["The quadrupole coupling of Al may be somewhat too small, through its PAW file.", "The quadrupole coupling of Be may be somewhat too large, through its PAW file.", "In r²SCAN the a of Be is a little rough. "], "structure_in_HSE06": {"in_words": "One Be lies 0.79 Å from a 6-fold site of Al, with 3 O at 1.58 to 1.60 Å.", "atoms_as_element_x_y_z_spin": ["Be 0.00 0.00 0.00 0.00", "O -1.58 -0.06 0.07 0.01", "O 0.91 -1.30 0.08 0.01", "O 0.71 1.43 0.03 0.03", "O -0.74 1.41 -2.30 0.78", "O 1.61 -0.01 -2.30 0.77"]}, "spin_on_all_atoms_by_element": {"HSE06": {"Al": -0.04, "Be": 0.0, "O": 2.04}, "DD-PBE0": {"Al": -0.04, "Be": 0.0, "O": 2.04}, "r²SCAN": {"Al": -0.04, "Be": 0.0, "O": 2.04}, "PBEsol": {"Al": -0.02, "Be": 0.0, "O": 2.02}}, "isotopes": {"⁹Be": {"I": "3/2", "γ/2π_MHz/T": -5.983, "Q_barn": 0.0529, "natural_abundance_percent": 100.0, "tests_on_radicals": {"with s-like spin": {"all_electron_a_in_HSE06_MHz": -180, "VASP's_error_percent": {"HSE06": 0, "r²SCAN": -8, "PBEsol": 1}}, "VASP's_error_in_b_in_HSE06_percent": -4}}, "¹⁷O": {"I": "5/2", "γ/2π_MHz/T": -5.774, "Q_barn": -0.0256, "natural_abundance_percent": 0.038, "tests_on_radicals": {"with s-like spin": {"all_electron_a_in_HSE06_MHz": -275, "VASP's_error_percent": {"HSE06": 3, "r²SCAN": 15, "PBEsol": 6}}, "with pure p spin": {"all_electron_a_in_HSE06_MHz": -58.8, "VASP's_error_percent": {"HSE06": 5, "r²SCAN": 69, "PBEsol": 19}}, "VASP's_error_in_b_in_HSE06_percent": 2}}, "²⁷Al": {"I": "5/2", "γ/2π_MHz/T": 11.103, "Q_barn": 0.1466, "natural_abundance_percent": 100.0, "tests_on_radicals": {"with s-like spin": {"all_electron_a_in_HSE06_MHz": 640, "VASP's_error_percent": {"HSE06": -1, "r²SCAN": -5, "PBEsol": 0}}, "with pure p spin": {"all_electron_a_in_HSE06_MHz": -118, "VASP's_error_percent": {"HSE06": 4, "r²SCAN": 11, "PBEsol": -4}}, "VASP's_error_in_b_in_HSE06_percent": 0}}}, "about_the_shells": "No symmetry was imposed on the runs. The approximate point group has those of the crystal's operations that keep the nearby atoms within 0.07 Å (0.2 Å in a flexible network, if its bonds match), and the main spins and their couplings within 15%, in HSE06 or on a mesh if one was run. Spins and tensors are averaged over it, since the supercell and its k-point often have less symmetry than the defect. Where they split like nuclei by more than that, the group found is too low. A shell is the nuclei of one element that lie about as far from the defect's middle and whose principal values match within about 5% of the largest, by symmetry or by chance. Its values are their mean, and its place, neighbours and axis are those of one of them. Only the defect's own atoms, those with the most spin and the most strongly coupled are given, and none that lies nearly as close to the defect's image in the next cell. The values are for one frozen structure, whose spin can be gathered on fewer atoms than ESR finds. A real centre that hops or tunnels between like distortions shows their average, and one on another of the host's sites may differ.", "approximate_point_group": "C1", "shells": [{"nucleus": "⁹Be", "count": 1, "role": "the defect's own", "place_Å": "0.00 0.00 0.00", "from_the_nearest_atom_with_the_most_spin_Å": 2.8, "neighbours": "3 O at 1.58 to 1.60 Å", "spin_on_each_atom": {"HSE06": -0.003, "DD-PBE0": -0.003, "r²SCAN": -0.003, "PBEsol": -0.002}, "spin_in_its_sphere_in_HSE06": {"p": -0.002}, "isotropic_a_MHz": {"HSE06": 0.26, "DD-PBE0": 0.27, "r²SCAN": 0.21, "PBEsol": 0.2}, "axial_b_MHz": {"HSE06": -0.25, "DD-PBE0": -0.26, "r²SCAN": -0.22, "PBEsol": -0.19}, "principal_values_in_HSE06_MHz": [0.63, 0.38, -0.24], "axis_of_b_in_HSE06": "-0.18 -0.33 0.93", "quadrupole_coupling_eQVzz/h_MHz": {"HSE06": 2.13, "DD-PBE0": 2.14, "r²SCAN": 2.05, "PBEsol": 2.04}, "η_in_HSE06": 0.11}, {"nucleus": "¹⁷O", "count": 2, "role": "the one with the most spin in HSE06", "place_Å": "-0.74 1.41 -2.30", "neighbours": "3 Al at 1.89 to 1.98 Å", "spin_on_each_atom": {"HSE06": 0.775, "DD-PBE0": 0.818, "r²SCAN": 0.686, "PBEsol": 0.573}, "spin_in_its_sphere_in_HSE06": {"s": 0.012, "p": 0.637}, "isotropic_a_MHz": {"HSE06": -25.9, "DD-PBE0": -29.4, "r²SCAN": -44.5, "PBEsol": -12.7}, "core's_part_of_a_in_HSE06_MHz": 50.8, "axial_b_MHz": {"HSE06": -59.8, "DD-PBE0": -62.8, "r²SCAN": -53.2, "PBEsol": -42.6}, "principal_values_in_HSE06_MHz": [-146, 34.7, 33.0], "axis_of_b_in_HSE06": "-0.09 -0.63 0.77", "quadrupole_coupling_eQVzz/h_MHz": {"HSE06": -12.5, "DD-PBE0": -13.4, "r²SCAN": -10.7, "PBEsol": -7.88}, "η_in_HSE06": 0.19}, {"nucleus": "¹⁷O", "count": 1, "place_Å": "3.09 0.13 -4.25", "from_the_nearest_atom_with_the_most_spin_Å": 2.45, "neighbours": "4 Al at 1.88 to 2.02 Å", "spin_on_each_atom": {"HSE06": 0.147, "DD-PBE0": 0.125, "r²SCAN": 0.167, "PBEsol": 0.176}, "spin_in_its_sphere_in_HSE06": {"s": 0.004, "p": 0.13}, "isotropic_a_MHz": {"HSE06": -11.5, "DD-PBE0": -12.2, "r²SCAN": -14.7, "PBEsol": -7.45}, "core's_part_of_a_in_HSE06_MHz": 10.7, "axial_b_MHz": {"HSE06": -12.8, "DD-PBE0": -11.2, "r²SCAN": -14.2, "PBEsol": -14.3}, "principal_values_in_HSE06_MHz": [-37.2, 1.37, 1.19], "axis_of_b_in_HSE06": "-0.62 -0.14 0.78", "quadrupole_coupling_eQVzz/h_MHz": {"HSE06": -1.03, "DD-PBE0": -0.95, "r²SCAN": -1.18, "PBEsol": -1.25}, "η_in_HSE06": 0.85}, {"nucleus": "¹⁷O", "count": 1, "place_Å": "-1.64 2.66 -4.25", "from_the_nearest_atom_with_the_most_spin_Å": 2.48, "neighbours": "4 Al at 1.87 to 2.03 Å", "spin_on_each_atom": {"HSE06": 0.12, "DD-PBE0": 0.101, "r²SCAN": 0.142, "PBEsol": 0.156}, "spin_in_its_sphere_in_HSE06": {"s": 0.003, "p": 0.107}, "isotropic_a_MHz": {"HSE06": -8.77, "DD-PBE0": -9.27, "r²SCAN": -11.5, "PBEsol": -5.42}, "core's_part_of_a_in_HSE06_MHz": 8.79, "axial_b_MHz": {"HSE06": -10.6, "DD-PBE0": -9.2, "r²SCAN": -12.2, "PBEsol": -12.6}, "principal_values_in_HSE06_MHz": [-30.1, 1.89, 1.86], "axis_of_b_in_HSE06": "0.44 -0.46 0.77", "quadrupole_coupling_eQVzz/h_MHz": {"HSE06": -0.95, "DD-PBE0": -1.01, "r²SCAN": -0.97, "PBEsol": -1.08}, "η_in_HSE06": 0.84}, {"nucleus": "²⁷Al", "count": 1, "place_Å": "2.43 1.50 -3.01", "from_the_nearest_atom_with_the_most_spin_Å": 1.87, "neighbours": "6 O at 1.83 to 1.99 Å", "spin_on_each_atom": {"HSE06": -0.008, "DD-PBE0": -0.008, "r²SCAN": -0.007, "PBEsol": -0.004}, "spin_in_its_sphere_in_HSE06": {"s": -0.003, "p": -0.005, "d": -0.001}, "isotropic_a_MHz": {"HSE06": -13.4, "DD-PBE0": -13.7, "r²SCAN": -12.3, "PBEsol": -10.6}, "axial_b_MHz": {"HSE06": 0.66, "DD-PBE0": 0.69, "r²SCAN": 0.53, "PBEsol": 0.46}, "principal_values_in_HSE06_MHz": [-14.4, -13.8, -12.1], "axis_of_b_in_HSE06": "0.68 0.60 -0.42", "quadrupole_coupling_eQVzz/h_MHz": {"HSE06": -2.23, "DD-PBE0": -2.28, "r²SCAN": -2.18, "PBEsol": -2.47}, "η_in_HSE06": 0.63}, {"nucleus": "²⁷Al", "count": 1, "place_Å": "-2.49 1.41 -3.02", "from_the_nearest_atom_with_the_most_spin_Å": 1.89, "neighbours": "6 O at 1.82 to 1.98 Å", "spin_on_each_atom": {"HSE06": -0.008, "DD-PBE0": -0.008, "r²SCAN": -0.007, "PBEsol": -0.004}, "spin_in_its_sphere_in_HSE06": {"s": -0.003, "p": -0.005, "d": -0.001}, "isotropic_a_MHz": {"HSE06": -11.9, "DD-PBE0": -12.0, "r²SCAN": -11.1, "PBEsol": -9.81}, "axial_b_MHz": {"HSE06": 0.65, "DD-PBE0": 0.69, "r²SCAN": 0.52, "PBEsol": 0.47}, "principal_values_in_HSE06_MHz": [-12.7, -12.4, -10.6], "axis_of_b_in_HSE06": "0.90 -0.14 0.41", "quadrupole_coupling_eQVzz/h_MHz": {"HSE06": -2.75, "DD-PBE0": -2.94, "r²SCAN": -2.34, "PBEsol": -2.14}, "η_in_HSE06": 0.15}, {"nucleus": "²⁷Al", "count": 1, "place_Å": "-0.04 -0.02 -3.48", "from_the_nearest_atom_with_the_most_spin_Å": 1.98, "neighbours": "6 O at 1.84 to 2.02 Å", "spin_on_each_atom": {"HSE06": -0.011, "DD-PBE0": -0.011, "r²SCAN": -0.011, "PBEsol": -0.008}, "spin_in_its_sphere_in_HSE06": {"s": -0.003, "p": -0.006, "d": -0.003}, "isotropic_a_MHz": {"HSE06": -11.8, "DD-PBE0": -12.0, "r²SCAN": -11.4, "PBEsol": -10.9}, "axial_b_MHz": {"HSE06": -0.43, "DD-PBE0": -0.48, "r²SCAN": -0.29, "PBEsol": -0.18}, "principal_values_in_HSE06_MHz": [-12.7, -11.5, -11.2], "axis_of_b_in_HSE06": "0.39 0.70 -0.59", "quadrupole_coupling_eQVzz/h_MHz": {"HSE06": 5.04, "DD-PBE0": 5.25, "r²SCAN": 4.43, "PBEsol": 4.08}, "η_in_HSE06": 0.77}, {"nucleus": "¹⁷O", "count": 1, "place_Å": "-0.73 -1.21 -2.23", "from_the_nearest_atom_with_the_most_spin_Å": 2.63, "neighbours": "3 Al at 1.81 to 1.86 Å", "spin_on_each_atom": {"HSE06": 0.054, "DD-PBE0": 0.042, "r²SCAN": 0.089, "PBEsol": 0.129}, "spin_in_its_sphere_in_HSE06": {"s": 0.002, "p": 0.049}, "isotropic_a_MHz": {"HSE06": -4.88, "DD-PBE0": -4.79, "r²SCAN": -7.56, "PBEsol": -5.08}, "core's_part_of_a_in_HSE06_MHz": 3.89, "axial_b_MHz": {"HSE06": -3.88, "DD-PBE0": -3.26, "r²SCAN": -5.75, "PBEsol": -7.61}, "principal_values_in_HSE06_MHz": [-12.6, -2.12, 0.14], "axis_of_b_in_HSE06": "0.38 0.89 0.26", "quadrupole_coupling_eQVzz/h_MHz": {"HSE06": 3.37, "DD-PBE0": 3.42, "r²SCAN": 2.95, "PBEsol": 2.43}, "η_in_HSE06": 0.16}], "agreement_between_methods": {"about": "Each is against HSE06. The overlap is 1 − Σ|s − s′|/Σ(|s| + |s′|) over all atoms, and is 1 where their spins are the same. The counts and the mean are over the shells above that have a principal value of 5 MHz or more in HSE06, and the mean is of the changes' sizes, in the principal value whose axis lies nearest to that of HSE06's largest.", "DD-PBE0": {"overlap_of_the_atoms'_spins": 0.96, "shells_with_the_same_sign_of_a": "7 of 7", "same_strongest_shell": true, "mean_change_in_the_largest_principal_value_percent": 5}, "r²SCAN": {"overlap_of_the_atoms'_spins": 0.91, "shells_with_the_same_sign_of_a": "7 of 7", "same_strongest_shell": true, "mean_change_in_the_largest_principal_value_percent": 16}, "PBEsol": {"overlap_of_the_atoms'_spins": 0.8, "shells_with_the_same_sign_of_a": "7 of 7", "same_strongest_shell": true, "mean_change_in_the_largest_principal_value_percent": 22}}, "host_crystal": {"space_group": "R-3c", "primitive_cell_Å": ["-4.7596 0.0000 0.0000", "2.3798 -4.1219 0.0000", "-2.3798 1.3740 4.3321"], "supercell_matrix": [[-2, -3, -1], [0, 2, -1], [3, 0, -1]], "nearest_image_Å": 12.7}, "run_times": ["a rough start in PBEsol or PBEsol+U, an HSE06 relaxation, and the couplings in HSE06 and then in the three other methods, in VASP (190 atoms): 14,961 s on 16 vCPUs (AMD EPYC)."]}